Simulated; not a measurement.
{"formula": "CaCu2F12", "space_group": "P-4m2", "property": "band gap", "method": {"name": "HSE06, without phonons or spin–orbit coupling, but for the values that name the coupling", "program": "dft", "known_error": "In our one test on a compound with trivalent Cu, Ag or Au, the mixed-valent AgO, HSE06's gap was a few tenths of an eV narrower than the measured one, though it often overstates other metals' gaps between d levels."}, "notes": ["If this gap lies between the filled and the empty d levels of Cu, HSE06 may overstate it, since in pyrite it sets such levels over 1 eV farther apart than GW does (Zhang and Jiang, 2021, Front. Chem. 9, 747972)."], "structure": {"cell": {"a": 5.681, "c": 6.094}, "sites": [["Ca", "1a", 0, 0, 0], ["Cu", "2g", 0, 0.5, 0.2513], ["F", "2g", 0, 0.5, 0.5362], ["F", "2g", 0, 0.5, 0.9607], ["F", "8l", 0.211, 0.2721, 0.2427]], "relaxed_in": "r²SCAN+rVV10", "starting_structure": "a guess, made by putting other elements into another crystal's structure, and relaxing or resizing it with learned potentials"}, "values": {"band_gap_eV": 2.07, "gap_type": "direct", "valence_top_at": "Γ", "conduction_bottom_at": "Γ", "least_direct_gap_eV": 2.07, "band_gap_with_spin_orbit_eV": 2.06}, "ground_state": {"method": "r²SCAN+rVV10", "program": "dft", "energy_above_hull_meV_per_atom": 150, "band_gap_eV": 0.61, "magnetic_order": "none"}, "notes_on_the_results": {"notes": ["The gap with spin–orbit coupling is HSE06's, less the 0.01 eV that the coupling takes from the gap in r²SCAN on this structure.", "In hindsight, the test on AgO probably shows no error of HSE06's."]}, "run_times": {"this_property": ["HSE06 single point with band energies (15 atoms, 5×5×5 k-mesh, bands at 8 k-points): 30 s on 16 vCPUs (AMD EPYC).", "r²SCAN single point, 2 runs (15 atoms): 11 s (48 k-points) and 17 s (192 k-points) on 4 vCPUs (AMD EPYC).", "r²SCAN single point with band energies (15 atoms, 108 k-points, bands at 88 k-points): 10 s on 16 vCPUs (AMD EPYC).", "r²SCAN single point with band energies (15 atoms, 108 k-points, bands at 28 k-points): 20 s on 4 vCPUs (AMD EPYC).", "r²SCAN+SOC single point with band energies (15 atoms, 5×5×5 k-mesh, with a search for the band edges over many further k-points): 25 s on 16 vCPUs (AMD EPYC).", "Together these used 21 vCPU-minutes.", "Of these, the runs added for a study of the band edges with spin–orbit coupling (methods run: r²SCAN, r²SCAN+SOC) used 13 vCPU-minutes.", "A calculation may also rest on runs that weren't added for it."]}}